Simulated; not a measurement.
{"formula": "Pt2NbAl", "space_group": "P4/mmm", "property": "relaxed structure and formation energy", "method": {"name": "r²SCAN", "program": "our DFT code", "known_error": "On alloys and other crystals with few anions or none in our tests, it missed measured formation enthalpies by 0.05 eV per atom and volumes by 1.5% on average. Its competing phases and elements may have used any of our builds. Put on one zero, their energies agreed within 0.13 meV per atom in nine of ten, but about one magnetic run in fifty ended in another state."}, "notes": ["A learned potential took the relaxation's first steps, and DFT finished it. No distortion of lower symmetry was looked for, except any that an order of spins or orbitals brings, so the crystal may be unstable against one.", "The values with spin–orbit coupling rest on a further run, with no atom moved. All the others leave it out. In our tests on six compounds, our DFT code and VASP differed by 0.01 eV per atom on average in the coupling's effect on the formation energy.", "The hull is built from a list of measured and predicted phases of these elements, in the same method. Most of those were relaxed by a learned potential and then loosely by DFT, which in a few left the potential's cell as it was.", "In our tests the cohesive energies of 22 transition metals missed by 0.4 eV per atom on average, and a compound carries its elements' errors in proportion.", "The states at the Fermi level are averaged over about 0.1 eV.", "The formation energy is relative to fcc Pt, bcc Nb and fcc Al.", "Our list of phases has no other structure of this formula, so none was compared."], "values": {"formation_energy_eV_per_atom": -0.879, "energy_above_hull_meV_per_atom": 31, "cohesive_energy_eV_per_atom": 6.22, "band_gap_eV": 0.0, "states_at_fermi_level_per_eV_per_atom": 0.59, "unenhanced_sommerfeld_coefficient_mJ_per_K2_per_mol_of_atoms": 1.39, "density_g_per_cm3": 13.91, "volume_Å3_per_atom": 15.22, "magnetic_order": "none", "formation_energy_with_spin_orbit_eV_per_atom": -0.857, "band_gap_with_spin_orbit_eV": 0.0, "states_at_fermi_level_with_spin_orbit_per_eV_per_atom": 0.61, "dimensions_of_bonding": 3, "is_polar": false, "nearest_neighbours_Å": {"Pt–Al": 2.61, "Nb–Nb": 2.87}, "neighbours": {"Pt": "4 Al at 2.61 Å, 4 Pt at 2.87 Å and 4 Nb at 2.89 Å", "Nb": "4 Nb at 2.87 Å and 8 Pt at 2.89 Å [cuboctahedron]", "Al": "8 Pt at 2.61 Å and 4 Al at 2.87 Å [cuboctahedron]"}, "shortest_distances_of_other_pairs_Å": {"Nb–Al": 3.69}, "lowest_mixture_of_other_formulas": [{"formula": "PtAl", "space_group": "P2_13", "share_of_atoms": 0.5, "formation_energy_eV_per_atom": -1.11, "structure_is_from": "the Materials Project"}, {"formula": "NbPt", "space_group": "P4/mmm", "share_of_atoms": 0.5, "formation_energy_eV_per_atom": -0.71, "structure_is_by_analogy": true}], "energy_above_that_mixture_meV_per_atom": 31}, "structure": {"cell": {"a": 2.872, "c": 7.38}, "sites": [["Pt", "2g", 0, 0, 0.2788], ["Nb", "1c", 0.5, 0.5, 0], ["Al", "1d", 0.5, 0.5, 0.5]], "relaxed_in": "r²SCAN", "before_relaxation": {"source": "a calculated one from the Alexandria database", "space_group": "P4/mmm", "cell": {"a": 2.887, "c": 7.461}, "sites": [["Pt", "2g", 0, 0, 0.2763], ["Nb", "1c", 0.5, 0.5, 0], ["Al", "1d", 0.5, 0.5, 0.5]]}}, "notes_on_the_results": {"notes": ["No lower state came from starting with parallel or opposed spins."]}, "run_times": {"relaxation_and_ground_state": ["The learned potential PET-MAD, first guess at the structure, which DFT may not use (4 atoms): 11 s on 4 vCPUs (AMD EPYC).", "Our DFT code, r²SCAN single point, 16 runs: from 4 s (4 atoms, 486 k-points, light settings) to 13 s (8 atoms, 288 k-points, spin-polarised, light settings) on 4 vCPUs (AMD EPYC), summing to 1.9 min.", "Our DFT code, r²SCAN relaxation (4 atoms, 588 k-points, 7 steps): 9 s on 4 vCPUs (AMD EPYC).", "Our DFT code, r²SCAN relaxation (4 atoms, 3,468 k-points, 6 steps): 10 s on 16 vCPUs (AMD EPYC).", "Our DFT code, r²SCAN single point with band energies (4 atoms, 726 k-points, bands at 329 k-points): 8 s on 4 vCPUs (AMD EPYC).", "Our DFT code, r²SCAN single point with density of states (4 atoms, 2,250 k-points): 9 s on 4 vCPUs (AMD EPYC).", "Our DFT code, r²SCAN+SOC single point with density of states (4 atoms, 2,250 k-points): 14 s on 16 vCPUs (AMD EPYC).", "Together these used 16 vCPU-minutes."]}}